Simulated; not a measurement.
{"formula": "Tl2MgBr8", "space_group": "C2/c", "property": "relaxed structure and formation energy", "method": {"name": "r²SCAN+rVV10", "program": "dft", "known_error": "On crystals of molecules or chains in our tests, it missed measured formation enthalpies by 0.07 eV per atom and volumes by 3% on average. Its competing phases and elements may have used any of our builds. Put on one zero, their energies agreed within 0.13 meV per atom in nine of ten, but about one magnetic run in fifty ended in another state."}, "notes": ["The values with spin–orbit coupling rest on a further run, with no atom moved. All the others leave it out.", "The hull is built from a list of measured and predicted phases of these elements, in the same method. Most of those were relaxed by a learned potential and then loosely by DFT, which in a few left the potential's cell as it was.", "Without spin–orbit coupling, which lowers free atoms of Tl, Pb, Bi and Po, the cohesive energy is too high.", "A label such as Br1 counts that element's sites, in the structure's order.", "The formation energy is relative to hcp Tl, hcp Mg and solid Br₂.", "Our list of phases has no other structure of this formula, so none was compared.", "The gap of a halide in r²SCAN+rVV10 is typically 25 to 35% too narrow, by our tests."], "structure": {"cell": {"a": 18.749, "b": 8.054, "c": 13.051, "beta": 133.57}, "sites": [["Tl", "8f", 0.0922, 0.2643, 0.0406], ["Mg", "4e", 0, 0.0195, 0.25], ["Br", "8f", 0.0837, 0.2147, 0.7144], ["Br", "8f", 0.0885, 0.2733, 0.2374], ["Br", "8f", 0.1595, -0.0137, 0.027], ["Br", "8f", 0.1773, 0.5274, 0.0662]], "relaxed_in": "r²SCAN+rVV10", "before_relaxation": {"source": "a calculated one from the Alexandria database", "space_group": "C2/c", "cell": {"a": 19.18, "b": 9.032, "c": 13.262, "beta": 130.91}, "sites": [["Tl", "8f", 0.0856, 0.249, 0.0337], ["Mg", "4e", 0, 0.006, 0.25], ["Br", "8f", 0.0796, 0.2021, 0.7057], ["Br", "8f", 0.086, 0.2365, 0.2341], ["Br", "8f", 0.1509, 0.0006, 0.0114], ["Br", "8f", 0.1628, 0.4919, 0.0567]]}}, "values": {"formation_energy_eV_per_atom": -0.843, "energy_above_hull_meV_per_atom": 43, "cohesive_energy_eV_per_atom": 2.51, "band_gap_eV": 1.62, "gap_is_direct": true, "least_direct_gap_eV": 1.62, "density_g_per_cm3": 4.99, "volume_Å3_per_atom": 32.45, "magnetic_order": "none", "formation_energy_with_spin_orbit_eV_per_atom": -0.835, "band_gap_with_spin_orbit_eV": 1.54, "least_direct_gap_with_spin_orbit_eV": 1.54, "dimensions_of_bonding": 1, "is_polar": false, "nearest_neighbours_Å": {"Tl–Br": 2.53, "Mg–Br": 2.67}, "neighbours": {"Tl": "4 Br (1 at 2.53, 1 at 2.62 and 2 at 2.64 Å) [TlBr₄ tetrahedron, angles 92 to 116°]", "Mg": "6 Br (2 at 2.67, 2 at 2.69 and 2 at 2.71 Å) [MgBr₆ octahedron, angles 82 to 95°]", "Br1": "1 Tl at 2.64 Å and 1 Mg at 2.69 Å", "Br2": "1 Tl at 2.62 Å and 1 Mg at 2.71 Å", "Br3": "1 Tl at 2.64 Å and 1 Mg at 2.67 Å", "Br4": "1 Tl at 2.53 Å"}, "shortest_distances_of_other_pairs_Å": {"Tl–Mg": 3.68}, "lowest_mixture_of_other_formulas": [{"formula": "TlBr3", "space_group": "C2/m", "share_of_atoms": 0.727, "formation_energy_eV_per_atom": -0.577, "structure_is_by_analogy": true}, {"formula": "MgBr2", "space_group": "P-3m1", "share_of_atoms": 0.273, "formation_energy_eV_per_atom": -1.71, "structure_is_from": "the Materials Project"}], "energy_above_that_mixture_meV_per_atom": 43}, "notes_on_the_results": {"notes": ["DFT reaches this structure both by itself and after a learned potential has taken the relaxation's first steps. No distortion of lower symmetry was looked for, except any that an order of spins or orbitals brings, so the crystal may be unstable against one.", "Through its 4 Br, Tl shares an edge with 1 Mg, and a corner with 1 Mg. Through its 6 Br, Mg shares edges with 2 Tl, and corners with 2 Tl.", "The strongest bonds, judged by their lengths, form chains, and the shortest contact between those is Br–Br at 3.72 Å.", "No moments survive from a start with parallel spins.", "The band gap is direct, at Γ."]}, "run_times": {"relaxation_and_ground_state": ["The learned potential PET-MAD, first guess at the structure, which DFT may not use (22 atoms): 12 s on 4 vCPUs (Intel Xeon).", "r²SCAN+rVV10 single point, 2 runs (22 atoms, spin-polarised): 13 s (16 k-points) and 20 s (18 k-points) on 16 vCPUs (Intel Xeon).", "r²SCAN+rVV10 single point (22 atoms, 16 k-points): 17 s on 4 vCPUs (Intel Xeon).", "r²SCAN+rVV10 relaxation, 4 runs (22 atoms): from 10 s (16 k-points, 5 steps) to 22 s (12 k-points, 7 steps) on 16 vCPUs (Intel Xeon), summing to 60 s.", "r²SCAN+rVV10 single point with band energies, 2 runs (22 atoms, 18 k-points): 9 s (bands at 5 k-points) and 19 s (bands at 58 k-points) on 16 vCPUs (Intel Xeon).", "r²SCAN+rVV10+SOC single point with band energies (22 atoms, 16 k-points, bands at 10 k-points): 20 s on 16 vCPUs (Intel Xeon).", "Together these used 40 vCPU-minutes."]}}